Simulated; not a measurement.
{"formula": "Sr2NiSn6", "space_group": "P-3m1", "property": "Mössbauer parameters", "of": {"nucleus": "119Sn"}, "method": {"name": "r²SCAN", "program": "dft", "known_error": "In our tests its isomer shifts missed 27 measured ones by 0.12 mm/s on average, and its splittings were typically a quarter off, and too large for tin(II)."}, "notes": ["The parameters are for atoms at rest. Velocities are for the γ ray of 23.87 keV. The splitting has the sign of eQVzz, for the excited level's tabulated quadrupole moment Q of −132 mb (Stone, IAEA, INDC(NDS)-0833, 2021).", "The isomer shift is against CaSnO₃ or SnO₂, from the density at the nucleus by a straight line that is fitted to the measured shifts of 27 sites. How well it ranks similar crystals hasn't been tested.", "Spin–orbit coupling is left out, which can move the gradients at and beside Sn. In our tests it moved some heavy elements' by next to nothing, and Bi's in Bi₂Se₃ by over half.", "The remaining notes are on the crystal's structure and ground state.", "r²SCAN puts grey tin, the reference for Sn, about 0.1 eV per atom too far below white tin, the metal (against the real difference in Mehl et al., arXiv:2010.07168). So a metal's formation energy can be about 0.1 eV too high for each Sn atom, as our fit to measured intermetallics also finds, with a wide scatter. That changes its energy above the hull only where elemental Sn is a competing phase."], "values": {"sites": {"Sn": {"isomer_shift_mm_per_s": 2.35, "quadrupole_splitting_mm_per_s": 0.8, "Vzz_1e21_V_per_m2": -9.23, "asymmetry": 0.51, "Vzz_axis": "at 28° to its shortest bond (to Ni)"}}}, "structure": {"cell": {"a": 6.814, "c": 5.917}, "sites": [["Sr", "2d", "1/3", "2/3", 0.1772], ["Ni", "1a", 0, 0, 0], ["Sn", "6i", 0.1645, 0.8355, 0.7007]], "relaxed_in": "r²SCAN", "starting_structure": "a calculated one from the Alexandria database"}, "ground_state": {"method": "r²SCAN", "program": "dft", "energy_above_hull_meV_per_atom": 61, "magnetic_order": "none"}, "notes_on_the_results": {"notes": ["By Löwdin's projections, Sn's valence shell holds 1.48 s and 2.61 p electrons, of which the p orbital along the axis of Vzz holds 0.94 electrons, and the two across it 0.83 each on average. These counts move charge from anions to cations, so they compare only between sites with like neighbours, and to about 0.03 electron. In our tests an imbalance of under 0.2 electron followed the gradient poorly. In a few test crystals an s electron was worth about +3.6 mm/s of shift, and a p electron −0.4."]}, "run_times": {"this_property": ["r²SCAN single point with electric field gradients, 2 runs (9 atoms): 12 s (900 k-points) and 22 s (2,058 k-points) on 16 vCPUs (AMD EPYC).", "r²SCAN single point (9 atoms, 486 k-points): 36 s on 4 vCPUs (AMD EPYC).", "Together these used 11 vCPU-minutes."]}}